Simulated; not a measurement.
{"formula": "Ag9Si2O8(NO3)", "space_group": "P1", "property": "effective masses", "method": {"name": "r²SCAN without spin–orbit coupling or phonons, as the bare bands' conductivity masses, averaged over each edge's carriers at 300 K", "program": "The DFT code and BoltzTraP2 26.3.1"}, "notes": ["A carrier's mass is the harmonic mean over directions.", "The distance to the next band is the least at one k-point, among the states within 0.1 eV of the edge.", "Coordinates of k are in the reciprocal axes of the conventional cell.", "The remaining notes are on the crystal's structure and ground state.", "r²SCAN puts Cu's and Ag's filled d levels too high, so such a compound's gap is typically 0.8 to 1.5 eV too narrow, and can close."], "caution": "Some of these results are doubtful; see the notes after them.", "values": {"electron_mass_mₑ": 0.56, "electron_masses_by_direction_mₑ": {"at 16° from [1−10]": 0.41, "at 20° from [101]": 0.56, "at 14° from [110]": 0.93}, "electron_density_of_states_mass_mₑ": 0.59, "effective_density_of_conduction_states_at_300_K_per_cm3": 1.1e+19, "conduction_bottom_at": "Γ", "distance_to_the_next_conduction_band_eV": 1.69, "hole_mass_mₑ": 6.4, "hole_masses_by_direction_mₑ": {"at 14° from [111]": 3.4, "at 10° from a": 7.8, "at 18° from [01−1]": 20}, "hole_density_of_states_mass_mₑ": 9.3, "effective_density_of_valence_states_at_300_K_per_cm3": 7.1e+20, "valence_top_at": "zone-boundary point k = (0, 0.5, 0)", "distance_to_the_next_valence_band_eV": 0.06}, "structure": {"cell": {"a": 5.811, "b": 6.733, "c": 8.61, "alpha": 104.43, "beta": 97.02, "gamma": 98.06}, "sites": [["Ag", "1a", 0, 0, 0], ["Ag", "1a", -0.0169, 0.4081, 0.9589], ["Ag", "1a", 0.1524, 0.7298, 0.6265], ["Ag", "1a", 0.252, 0.2239, 0.6318], ["Ag", "1a", 0.2696, 0.8986, 0.3513], ["Ag", "1a", 0.4895, 0.2116, 0.9783], ["Ag", "1a", 0.6951, 0.5005, 0.617], ["Ag", "1a", 0.7213, 0.1755, 0.3201], ["Ag", "1a", 0.8171, 0.6733, 0.3361], ["Si", "1a", 0.2498, 0.3836, 0.2987], ["Si", "1a", 0.7249, 0.0231, 0.6611], ["N", "1a", 0.4943, 0.7156, 0.9903], ["O", "1a", 0.0928, 0.528, 0.2179], ["O", "1a", 0.0981, 0.1461, 0.2607], ["O", "1a", 0.3696, 0.5942, 0.8638], ["O", "1a", 0.3178, 0.4844, 0.4958], ["O", "1a", 0.4805, 0.0311, 0.7378], ["O", "1a", 0.4091, 0.8575, 0.0767], ["O", "1a", 0.4948, 0.3786, 0.2224], ["O", "1a", 0.6576, 0.925, 0.4641], ["O", "1a", 0.7037, 0.6972, 1.0304], ["O", "1a", 0.8786, 0.8759, 0.7414], ["O", "1a", 0.8797, 0.2604, 0.7007]], "relaxed_in": "r²SCAN", "starting_structure": "a calculated one from the Materials Project"}, "ground_state": {"method": "r²SCAN", "program": "dft", "energy_above_hull_meV_per_atom": 8, "magnetic_order": "none"}, "notes_on_the_results": {"notes": ["The gap of these bands, 0.60 eV, is well under HSE06's with spin–orbit coupling, 1.50, so their edges may be other states than the real ones, or have other shapes.", "The remaining notes are on the crystal's structure and ground state.", "The crystal's relaxation moved far from the starting structure."], "on_the_method": {"known_error": "We have no test on bands as narrow as its holes', whose masses depend strongly on the functional, and whose real carriers often hop as small polarons."}}, "run_times": {"this_property": ["r²SCAN single point with band energies, 5 runs (23 atoms, 84 k-points): from 33 s (bands at 86 k-points) to 83 s (bands at 320 k-points) on 16 vCPUs (AMD EPYC), summing to 5.2 min.", "BoltzTraP2, band interpolation and Boltzmann transport (23 atoms, 5 bands, 613 irreducible k-points): 7 s on 4 vCPUs (AMD EPYC).", "Together these used 84 vCPU-minutes."]}}